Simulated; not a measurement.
{"formula": "Cs2Te2", "space_group": "Pbam", "property": "Seebeck coefficient against doping and temperature", "of": {"carriers": "holes"}, "method": {"name": "Boltzmann equation at a constant relaxation time, on HSE06's bands with spin–orbit coupling, as our own script fitted them to its levels and r²SCAN's", "program": "Our DFT code and BoltzTraP2 26.3.1", "known_error": "In our only tests with gaps over 1 eV in r²SCAN, on three oxides and TiCoSb, whose gaps reach 2.2 eV, it fell short of all 14 measured coefficients, typically by a third. Our checks add no k-points between the lines that a note describes, so a value can occasionally be off by several times what they show, above all where many bands cross near an edge, as in a supercell."}, "notes": ["Each mass is that of one parabolic band with as many holes and the same conductivity or Seebeck coefficient.", "The values without an axis are for grains of all orientations side by side.", "While one sign of carrier conducts, the coefficient depends on how the relaxation time changes with energy, and not on its length. The second set of values has scattering in proportion to the density of states, which in doped crystals missed measurements by more, nearly always falling short, and sometimes had the wrong sign.", "Doping only moves the Fermi level in the static crystal's bands, which is crude at 10²¹ per cm³. Phonon drag and polarons are left out, and whether the crystal can be so doped or so heated isn't calculated.", "The remaining notes are on the crystal's structure and ground state.", "The gap in r²SCAN+rVV10 is typically 20 to 30% too narrow, by our tests."], "caution": "The crystal's structure or ground state is in some doubt; see the notes after the results.", "structure": {"cell": {"a": 6.075, "b": 11.538, "c": 4.993}, "sites": [["Cs", "4g", 0.1645, 0.1379, 0], ["Te", "4h", 0.1374, 0.4024, 0.5]], "relaxed_in": "r²SCAN+rVV10", "starting_structure": "a calculated one from the Materials Project"}, "values": {"net_doping_per_cm3": [1e+18, 1e+19, 1e+20, 1e+21], "seebeck_coefficient_microvolt_per_K": {"300 K": [505, 310, 141, 76], "600 K": [646, 449, 263, 132], "900 K": [728, 530, 337, 168]}, "seebeck_coefficient_with_scattering_by_density_of_states_microvolt_per_K": {"300 K": [436, 241, 68, -23], "600 K": [544, 346, 157, 30], "900 K": [624, 426, 234, 88]}, "seebeck_coefficient_by_axis_microvolt_per_K": {"a": {"300 K": [499, 304, 135, 97], "600 K": [676, 479, 300, 207], "900 K": [798, 601, 409, 244]}, "b": {"300 K": [481, 285, 103, 97], "600 K": [607, 410, 226, 144], "900 K": [703, 506, 315, 163]}, "c": {"300 K": [510, 315, 148, 73], "600 K": [646, 449, 262, 118], "900 K": [717, 519, 325, 148]}}, "conductivity_over_relaxation_time_1e18_per_ohm_m_s": {"300 K": [0.031, 0.3, 2.6, 13], "600 K": [0.019, 0.19, 1.8, 12], "900 K": [0.014, 0.14, 1.3, 11]}, "conductivity_over_relaxation_time_by_axis_1e18_per_ohm_m_s": {"a": {"300 K": [0.011, 0.11, 0.88, 3.8], "600 K": [0.0069, 0.068, 0.64, 5.1], "900 K": [0.0063, 0.063, 0.62, 6.1]}, "b": {"300 K": [0.013, 0.13, 0.96, 1.9], "600 K": [0.0061, 0.06, 0.52, 2.7], "900 K": [0.0037, 0.037, 0.35, 2.6]}, "c": {"300 K": [0.069, 0.68, 6.0, 34], "600 K": [0.045, 0.44, 4.1, 28], "900 K": [0.031, 0.31, 3.0, 23]}}, "undoped_seebeck_coefficient_microvolt_per_K": {"900 K": null}, "undoped_seebeck_coefficient_with_scattering_by_density_of_states_microvolt_per_K": {"900 K": 246}, "undoped_seebeck_coefficient_by_axis_microvolt_per_K": {"a": {"900 K": -429}, "b": {"900 K": -817}, "c": {"900 K": 642}}, "undoped_conductivity_over_relaxation_time_1e18_per_ohm_m_s": {"900 K": 0.00016}, "undoped_conductivity_over_relaxation_time_by_axis_1e18_per_ohm_m_s": {"a": {"900 K": 0.00012}, "b": {"900 K": 0.00013}, "c": {"900 K": 0.00023}}, "undoped_carriers_of_each_sign_per_cm3": {"900 K": 5800000000000000.0}, "fermi_level_below_the_valence_band_top_eV": {"300 K": [-0.09, -0.03, 0.05, 0.18], "600 K": [-0.25, -0.13, -0.01, 0.15], "900 K": [-0.46, -0.28, -0.1, 0.11]}, "conductivity_mass_in_electron_masses": {"300 K": [0.91, 0.93, 1.1, 2.1], "600 K": [1.5, 1.5, 1.6, 2.3], "900 K": [2.0, 2.1, 2.1, 2.6]}, "seebeck_mass_in_electron_masses": {"300 K": [1.1, 1.1, 1.2, 2.6], "600 K": [1.6, 1.6, 1.8, 2.6], "900 K": [2.1, 2.1, 2.1, 2.4]}, "highest_power_factor_over_relaxation_time_1e10_W_per_m_K2_s": {"300 K": 7.8, "600 K": 21, "900 K": 30}, "doping_at_that_power_factor_per_cm3": {"300 K": 1e+21, "600 K": 1e+21, "900 K": 1e+21}, "seebeck_coefficient_at_that_power_factor_microvolt_per_K": {"300 K": 76, "600 K": 132, "900 K": 168}, "with_a_coefficient_of_at_least_100_microvolt_per_K": {"highest_power_factor_over_relaxation_time_1e10_W_per_m_K2_s": {"300 K": 5.3}, "doping_at_that_power_factor_per_cm3": {"300 K": 2e+20}, "seebeck_coefficient_at_that_power_factor_microvolt_per_K": {"300 K": 101}}, "gap_of_these_bands_eV": 1.74}, "ground_state": {"method": "r²SCAN+rVV10", "program": "our DFT code", "energy_above_hull_meV_per_atom": 0, "magnetic_order": "none"}, "notes_on_the_results": {"notes": ["The bands are r²SCAN's, corrected by a fit to HSE06's own levels at 38 k-points. Near the edges the fit misses a point that is left out of it by about 1 meV, on average.", "The bands have a gap of 1.74 eV, against a gap of 1.27 eV in r²SCAN with spin–orbit coupling.", "Within 0.3 eV of their top, the valence bands have maxima at Γ (one valley) and at the zone-boundary point k = (0.5, 0.5, 0.5) (one valley, shared by 2 bands, 0.23 eV lower). Here k is in the reciprocal axes of the conventional cell. Valleys with a barrier of under 15 meV between them count as one. Where two bands cross, the interpolation can make the crossing look like a valley.", "The sums count the calculated bands' states within 1.2 eV of the band edges, with BoltzTraP2's limit on the Fermi function's argument (fd._FD_XMAX) set to 60. For the second set, our script finds the mean squared velocity at each energy in bins of 0.005 meV, on up to eight randomly shifted k-meshes.", "BoltzTraP2 interpolated the bands from 470 k-points that symmetry leaves distinct, and misses further points near the edges by about 1 meV. The crystal's lattice planes lie up to 11.5 Å apart, so each k-point near a band edge was put on a line of 12 across the zone, at right angles to those planes. As a check, the sums were repeated with lines of half as many, and with a Fourier series that is smoother from one line to the next, each time with other random shifts. That changes the given tables of Seebeck coefficients and conductivities by 4% or less, with a coefficient's size taken as at least 86 μV/K and at most 500. Any that it changes by over 5%, or doesn't give, is null, as is an axis's coefficient wherever its conductivity is. So is any mass or power factor that rests on one, or itself changes by over 10%, or whose best doping isn't settled.", "The undoped values hang on the gap, and the coefficient above all on the assumption that electrons and holes have the same relaxation time. At 900 K they hold only for a perfect crystal, since a real one's defects can outnumber so few carriers. At 300 and 600 K so few carriers cross the gap that they aren't given.", "The highest power factor is sought among the dopings of 10¹⁷ to 10²¹ per cm³ that give the coefficient the carriers' own sign, and leave the Fermi level within 0.5 eV of the gap. At 300, 600 and 900 K it is still rising at one of those limits. At 300 K its coefficient is under 100 μV/K in size, so the carriers' own conduction of heat would leave a poor thermoelectric.", "The remaining notes are on the crystal's structure and ground state.", "Only estimates put some other structures of this formula higher, so one may still be lower. They rest on stored DFT results in our DFT code's r²SCAN and VASP's r²SCAN, shifted by a fit to the scale of our DFT code's r²SCAN+rVV10. Only the shift depends on structures that a learned potential relaxed."]}, "run_times": {"this_property": ["Our DFT code, r²SCAN single point, 2 runs (8 atoms): 5 s (24 k-points) and 7 s (120 k-points) on 4 vCPUs (AMD EPYC 9R45).", "Our DFT code, r²SCAN single point with band energies, 3 runs (8 atoms, 24 k-points): from 5 s (bands at 17 k-points) to 22 s (bands at 71 k-points) on 4 vCPUs, summing to 48 s.", "Our DFT code, r²SCAN+SOC single point with band energies, 6 runs (8 atoms, 24 k-points): from 8 s (bands at 8 k-points) to 28 s (bands at 30 k-points) on 16 vCPUs, summing to 98 s.", "Our DFT code, r²SCAN+SOC single point with band energies (8 atoms, 24 k-points, bands at 4 k-points): 26 s on 4 vCPUs (Intel Xeon).", "Gaussian-process model of a hybrid's correction to the bands, 3 runs: 1 to 2 s each on 4 vCPUs (AMD EPYC), summing to 5 s.", "Our DFT code, HSE06+SOC single point with band energies, 2 runs (8 atoms, 18 k-points, light settings): 98 s (bands at 18 k-points) and 1.8 min (bands at 12 k-points) on 16 vCPUs.", "Our DFT code, r²SCAN+SOC single point with band energies, 3 runs (8 atoms, 24 k-points, bands at 103 k-points): 56 to 71 s each on 16 vCPUs (Intel Xeon), summing to 3.2 min.", "BoltzTraP2, band interpolation and Boltzmann transport, 3 runs (8 atoms, 6 bands): from 9 s (470 irreducible k-points) to 14 s (326 irreducible k-points) on 4 vCPUs (AMD EPYC), summing to 37 s.", "BoltzTraP2, band interpolation and search for valleys (8 atoms, 6 bands, 167 irreducible k-points): 5 s on 4 vCPUs (AMD EPYC).", "Together these used 2.4 vCPU-hours."]}}